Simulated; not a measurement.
{"formula": "SrSe2", "space_group": "I4/mcm", "property": "orbital make-up of the electronic states", "method": {"name": "r²SCAN+rVV10, with Löwdin's projections of the states", "program": "our DFT code", "known_error": "In our tests on 61 crystals, our DFT code and VASP agreed within 0.05 eV on a centre and 1 point on a share nine times in ten, but another choice of orbitals often changes a share by 10 to 60% of itself, and typically moves a centre by 0.1 eV, or by 0.3 for an early metal's d and 0.7 for a metal's p."}, "notes": ["Our DFT code projects the states on free atoms' orbitals, made orthogonal by Löwdin's method, and our own script averages over energy, so counts and shares are approximate.", "A shell's centre is the mean energy of the middle 80% of its filled states, over all its element's atoms, and its marks are the means around their 10% and 90% points. Its count includes its share of the bonds, so a formally empty shell has one too.", "Energies are from the valence-band top, and states are counted down to −17 eV. A shell may have gaps between its marks, so its centre is a mean and needn't be a level. Weight in a distant band can pull a mark far out, and the centre too.", "The shares of the highest filled and the lowest empty state are means over any states that are degenerate with them. Those within 0.3 eV can differ, since a flatter band nearby can outweigh that state.", "The rest of the states lies in shells that aren't named, such as most elements' outer s, or in no orbital, as between the atoms. Most metals' empty p shells aren't projected on, so their neighbours' counts and shares take in part of that weight.", "The empty d shell of Sr is projected on for the shares, and not for the counts.", "The d shell of Sr is wide enough to take in part of the neighbours' states, so its weight in the filled states can be too high.", "These states are calculated without spin–orbit coupling, which would split Se 4p."], "caution": "The crystal's structure or ground state is in some doubt; see the notes after the results.", "values": {"filled_shells": {"Se 4p": {"electrons_per_atom": 4.8, "centre_eV": -3.02, "lower_mark_eV": -5.2, "upper_mark_eV": -1.3}}, "shares_within_0.3_eV_of_the_valence_band_top_percent": {"Se 4p": 93, "Sr 4d": 6, "the rest": 1}, "shares_within_0.3_eV_of_the_conduction_band_bottom_percent": {"Se 4p": 63, "Sr 4d": 19, "the rest": 18}, "shares_of_the_highest_filled_state_percent": {"Se 4p": 97, "Sr 4d": 3, "the rest": 1}, "shares_of_the_lowest_empty_state_percent": {"Se 4p": 56, "Sr 4d": 21, "the rest": 23}}, "structure": {"cell": {"a": 6.425, "c": 7.945}, "sites": [["Sr", "4a", 0, 0, 0.25], ["Se", "8h", 0.1321, 0.6321, 0]], "relaxed_in": "r²SCAN+rVV10", "starting_structure": "a calculated one from the Alexandria database"}, "ground_state": {"method": "r²SCAN+rVV10", "program": "our DFT code", "energy_above_hull_meV_per_atom": 6, "magnetic_order": "none"}, "notes_on_the_results": {"notes": ["The remaining notes are on the crystal's structure and ground state.", "Learned potentials relaxed some other structures of this formula and put them higher, and DFT didn't calculate them, so one may still be lower.", "At its size, the gap in r²SCAN+rVV10 is typically 20 to 40% too narrow, by our tests, and can be under half the real one."]}, "run_times": {"this_property": ["Our DFT code, r²SCAN+rVV10 single point with density of states, 2 runs (6 atoms, 6×6×6 k-mesh, 12×12×12 k-mesh for the density of states): 10 s each on 16 vCPUs (AMD EPYC).", "Of these, the runs added for the analysis of the shells (methods run: r²SCAN+rVV10) used 2.7 vCPU-minutes.", "Of these, the runs added for the analysis of the band edges (methods run: r²SCAN+rVV10) used 2.7 vCPU-minutes.", "A calculation may also rest on runs that weren't added for it."]}}